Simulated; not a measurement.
{"formula": "Y2Sc3Sn4", "space_group": "P2_1/c", "property": "plasma frequency and Fermi velocity", "method": {"name": "r²SCAN", "program": "The DFT code and BoltzTraP2 26.3.1", "known_error": "In our tests on 28 metals, its plasma frequencies missed the measured ones by 13% in the median and were mostly too high, most of all in the magnets Fe and FeSn, at 1.7 and 2.6 times the measured."}, "notes": ["BoltzTraP2 interpolated the bands from 369 irreducible k-points. The sums over the Fermi surface are at 300 K, without spin–orbit coupling. The plasma frequency is Drude's, unscreened. All electrons are taken to have one mean free path λ, which isn't calculated. Correlations that make electrons heavier are left out."], "values": {"plasma_frequency_eV": 1.98, "rms_fermi_velocity_1e5_m_per_s": 2.88, "resistivity_times_mean_free_path_1e-16_ohm_m2": 37.7, "lowest_plasma_frequency_eV": 1.35, "highest_plasma_frequency_eV": 2.26, "resistivity_times_mean_free_path_along_best_axis_1e-16_ohm_m2": 29.8, "resistivity_times_mean_free_path_along_worst_axis_1e-16_ohm_m2": 73.8}, "structure": {"cell": {"a": 7.962, "b": 7.92, "c": 7.702, "beta": 110.94}, "sites": [["Y", "4e", 0.3076, 0.1785, 0.443], ["Sc", "2a", 0, 0, 0], ["Sc", "4e", 0.2514, 0.6621, 0.2602], ["Sn", "4e", 0.0065, 0.1375, 0.6394], ["Sn", "4e", 0.4147, 0.5428, 0.6621]], "relaxed_in": "r²SCAN", "starting_structure": "a calculated one from the Alexandria database"}, "ground_state": {"method": "r²SCAN", "program": "dft", "energy_above_hull_meV_per_atom": 0, "magnetic_order": "none"}, "notes_on_the_results": {"notes": ["The plasma frequency is 2.26 eV at 4° from [10−1], 2.21 along b and 1.35 at 2° from [101], with a root mean square of 1.98. On their own k-mesh, these sums have 0.46 states per eV and atom at the Fermi level.", "The resistivity times λ is 29.8 × 10⁻¹⁶ Ω m² along b, 30.8 along [10−1] and 73.8 at 3° from [101], with a harmonic mean of 37.7."]}, "run_times": {"this_property": ["r²SCAN single point with band energies, 5 runs (18 atoms, 96 k-points): from 22 s (bands at 56 k-points) to 66 s (bands at 320 k-points) on 16 vCPUs, summing to 4.0 min.", "BoltzTraP2, band interpolation and Boltzmann transport, 3 runs (18 atoms, 9 bands): from 2 s (56 irreducible k-points) to 3 s (369 irreducible k-points) on 4 vCPUs, summing to 7 s.", "Together these used 64 vCPU-minutes."]}}